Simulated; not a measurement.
{"formula": "AgAuS2", "space_group": "C2/m", "property": "relaxed structure and formation energy", "method": {"name": "r²SCAN+rVV10", "program": "dft", "known_error": "On compounds with a large volume per atom in our tests, it missed measured formation enthalpies by 0.06 eV per atom and volumes by 1.7% on average. Its competing phases and elements may have used any of our builds. Put on one zero, their energies agreed within 0.13 meV per atom in nine of ten, but about one magnetic run in fifty ended in another state."}, "notes": ["The values with spin–orbit coupling rest on a further run, with no atom moved. All the others leave it out.", "The hull is built from a list of measured and predicted phases of these elements, in the same method. Most of those were relaxed by a learned potential and then loosely by DFT, which in a few left the potential's cell as it was.", "In our tests the cohesive energies of 22 transition metals missed by 0.4 eV per atom on average, and a compound carries its elements' errors in proportion.", "The states at the Fermi level are averaged over about 0.1 eV.", "The formation energy is relative to fcc Ag, fcc Au and orthorhombic S₈.", "r²SCAN+rVV10 puts Cu's and Ag's filled d levels too high, so such a compound's gap is typically 0.6 to 1.1 eV too narrow, and can close."], "structure": {"cell": {"a": 7.522, "b": 3.524, "c": 6.596, "beta": 113.67}, "sites": [["Ag", "2a", 0, 0, 0], ["Au", "2d", 0, 0.5, 0.5], ["S", "4i", 0.164, 0, 0.7462]], "relaxed_in": "r²SCAN+rVV10", "before_relaxation": {"source": "a calculated one from the Alexandria database", "space_group": "C2/m", "cell": {"a": 8.316, "b": 3.563, "c": 6.475, "beta": 110.63}, "sites": [["Ag", "2a", 0, 0, 0], ["Au", "2d", 0, 0.5, 0.5], ["S", "4i", 0.1478, 0, 0.738]]}}, "values": {"formation_energy_eV_per_atom": -0.105, "energy_above_hull_meV_per_atom": 5, "cohesive_energy_eV_per_atom": 3.39, "band_gap_eV": 0.0, "states_at_fermi_level_per_eV_per_atom": 0.1, "unenhanced_sommerfeld_coefficient_mJ_per_K2_per_mol_of_atoms": 0.23, "density_g_per_cm3": 7.65, "volume_Å3_per_atom": 20.02, "magnetic_order": "none", "formation_energy_with_spin_orbit_eV_per_atom": -0.114, "band_gap_with_spin_orbit_eV": 0.0, "states_at_fermi_level_with_spin_orbit_per_eV_per_atom": 0.09, "dimensions_of_bonding": 3, "is_polar": false, "nearest_neighbours_Å": {"Au–S": 2.38, "Ag–S": 2.45}, "neighbours": {"Ag": "6 S (2 at 2.45 and 4 at 2.98 Å, the nearest two 180° apart)", "Au": "4 S at 2.38 Å [AuS₄ square, angles 84 to 96°]", "S": "2 Au at 2.38 Å and 3 Ag (1 at 2.45 and 2 at 2.98 Å)"}, "shortest_distances_of_other_pairs_Å": {"Ag–Ag": 3.52, "Au–Au": 3.52, "Ag–Au": 3.74}, "lowest_mixture_of_other_formulas": [{"formula": "AgS2", "space_group": "Pa-3", "share_of_atoms": 0.375, "formation_energy_eV_per_atom": -0.093, "structure_is_by_analogy": true}, {"formula": "AgAuS", "space_group": "Cc", "share_of_atoms": 0.375, "formation_energy_eV_per_atom": -0.116, "structure_is_from": "our own calculations"}, {"formula": "AuS", "space_group": "C2/m", "share_of_atoms": 0.25, "formation_energy_eV_per_atom": -0.089, "structure_is_from": "our own calculations"}], "energy_above_that_mixture_meV_per_atom": -5}, "notes_on_the_results": {"notes": ["DFT reaches this structure both by itself and after a learned potential has taken the relaxation's first steps. No distortion of lower symmetry was looked for, except any that an order of spins or orbitals brings, so the crystal may be unstable against one.", "Through its 6 S, Ag shares edges with 6 Ag and 2 Au, and corners with 8 Au. Through its 4 S, Au shares edges with 2 Ag and 2 Au, and corners with 8 Ag.", "The crystal's strongest bonds, judged by their lengths, formed layers before its relaxation, and now form a three-dimensional network. A bond that joins them, Ag–S, has shortened from 3.34 to 2.98 Å.", "The crystal lies 5 meV per atom above another structure of this formula, one built by analogy with a form of NaAuSe₂, in space group P2_1/c. That structure has a formation energy of −0.110 eV per atom and 20.0 Å³ per atom, and is listed with 16 atoms in its primitive cell. On its own mesh of k-points, that structure's gap is 0.3 eV in r²SCAN+rVV10 (a full calculation, which looks between those k-points, may find it up to 1 eV narrower, or closed).", "No lower state came from starting with parallel spins.", "It has no gap, as the valence and conduction bands overlap, by at least 0.33 eV.", "With spin–orbit coupling it has no gap, as the valence and conduction bands overlap by at least 0.27 eV. Without it there is none, as they overlap by at least 0.33 eV. The two overlaps come from different k-points, so a change in them needn't all be the coupling's."]}, "run_times": {"relaxation_and_ground_state": ["The learned potential PET-MAD, first guess at the structure, which DFT may not use (4 atoms): 13 s on 4 vCPUs (Intel Xeon).", "r²SCAN+rVV10 single point, 5 runs (4 atoms): from 7 s (400 k-points, light settings) to 10 s (400 k-points, spin-polarised, light settings) on 4 vCPUs (AMD EPYC), summing to 43 s.", "r²SCAN+rVV10 relaxation, 3 runs (4 atoms): from 11 s (98 k-points, 8 steps) to 14 s (240 k-points, 8 steps) on 4 vCPUs (AMD EPYC), summing to 37 s.", "r²SCAN+rVV10 relaxation, 2 runs (4 atoms): 12 s (480 k-points, 7 steps) and 23 s (3,000 k-points, 4 steps) on 16 vCPUs.", "r²SCAN+rVV10 single point with band energies, 2 runs (4 atoms, 605 k-points): 15 s (bands at 766 k-points) and 16 s (bands at 2,604 k-points) on 16 vCPUs.", "r²SCAN+rVV10 single point with band energies, 2 runs (4 atoms, 605 k-points): 11 s (bands at 26 k-points) and 13 s (bands at 42 k-points) on 4 vCPUs (AMD EPYC).", "r²SCAN+rVV10 single point with density of states (4 atoms, 1,944 k-points): 16 s on 16 vCPUs (AMD EPYC).", "r²SCAN+rVV10+SOC single point with density of states (4 atoms, 1,944 k-points): 27 s on 16 vCPUs (AMD EPYC).", "r²SCAN+rVV10+SOC single point with band energies (4 atoms, 1,944 k-points, bands at 14 k-points): 22 s on 16 vCPUs (AMD EPYC).", "Together these used 43 vCPU-minutes."]}}